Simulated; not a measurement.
{"formula": "C4H2N3S2", "space_group": "P-1", "property": "Bader charges", "method": {"name": "r²SCAN+rVV10, with Bader's analysis of the density", "program": "our DFT code", "known_error": "In our tests on over 100 crystals, our DFT code's and VASP's mean charges of an element differed by 0.01 e in the median, and by about 0.3 e at most, in perchlorates, where our DFT code's match a calculation with all the electrons."}, "notes": ["Sites are numbered by element in the order of the structure's list, and are given only where an element's atoms differ by 0.05 e or more.", "A Bader charge is not an oxidation state: in a salt it's usually smaller, and in an alloy it also counts how the atoms share the space.", "Our own script averages the atoms' charges, and gives any maximum of the density on a bond between two like atoms of a non-metal or metalloid to those atoms."], "caution": "The crystal's structure or ground state is in some doubt; see the notes after the results.", "structure": {"cell": {"a": 6.734, "b": 7.814, "c": 11.252, "alpha": 68.41, "beta": 75.68, "gamma": 76.62}, "sites": [["C", "2i", 0.1845, 0.2264, 0.2283], ["C", "2i", 0.2042, 0.143, 0.3607], ["C", "2i", 0.2248, 0.105, 0.7442], ["C", "2i", 0.2368, 0.0205, 0.8752], ["C", "2i", 0.2548, 0.9426, 0.205], ["C", "2i", 0.2734, 0.8604, 0.3352], ["C", "2i", 0.3003, 0.8237, 0.7159], ["C", "2i", 0.3135, 0.7377, 0.8493], ["H", "2i", 0.1886, 0.2552, 0.7028], ["H", "2i", 0.2109, 0.1033, 0.9385], ["H", "2i", 0.2768, 0.858, 0.1435], ["H", "2i", 0.3097, 0.7104, 0.3761], ["N", "2i", 0.1275, 0.4959, 0.3172], ["N", "2i", 0.2082, 0.1273, 0.1504], ["N", "2i", 0.2476, 0.9596, 0.4138], ["N", "2i", 0.2551, 0.007, 0.6639], ["N", "2i", 0.2804, 0.8352, 0.9292], ["N", "2i", 0.4039, 0.4726, 0.7525], ["S", "2i", 0.1346, 0.4676, 0.1788], ["S", "2i", 0.1726, 0.3043, 0.4393], ["S", "2i", 0.3563, 0.6655, 0.6318], ["S", "2i", 0.3848, 0.4972, 0.8936]], "relaxed_in": "r²SCAN+rVV10", "starting_structure": "a measured one from the Crystallography Open Database"}, "values": {"mean_charges_e": {"C": 0.49, "H": 0.11, "N": -1.29, "S": 0.83}, "charges_of_unlike_sites_e": {"C1": 0.43, "C2": 0.45, "C3": 0.54, "C4": 0.53, "C5": 0.54, "C6": 0.56, "C7": 0.45, "C8": 0.44, "N1": -1.36, "N2": -1.25, "N3": -1.25, "N4": -1.25, "N5": -1.25, "N6": -1.36}, "mean_basin_volumes_Å3": {"C": 8.5, "H": 5.9, "N": 15.0, "S": 20.2}}, "ground_state": {"method": "r²SCAN+rVV10", "program": "our DFT code", "energy_above_hull_meV_per_atom": 373, "magnetic_order": "none"}, "notes_on_the_results": {"notes": ["The remaining notes are on the crystal's structure and ground state.", "Its volume ends 7% smaller than in the measured structure from which it began. The calculation leaves out thermal and zero-point expansion.", "In our tests on crystals of molecules, so narrow a gap in r²SCAN+rVV10 was typically 25 to 40% narrower than HSE06's, which may itself be too narrow."]}, "run_times": {"this_property": ["Our DFT code, r²SCAN+rVV10 single point with Bader charges (44 atoms, 72 k-points): 31 s on 16 vCPUs (AMD EPYC)."]}}